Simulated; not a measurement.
{"film": "amorphous In–Ga–Zn oxide (In:Ga:Zn = 2:1:2)", "defect": "an oxygen vacancy", "method": "Plane-wave PAW DFT in VASP 6.6.1, with the potentials In_d, Ga_d_GW, Zn, O and H, at 450 eV, in a periodic amorphous cell of about 72 metal atoms, made self-consistent at the one k-point (¼, ¼, ¼). Each run begins with a rough one in PBEsol, which in a charged cell gives a BRMIX warning, as it starts from neutral atoms. Every run is a single point at a structure that r²SCAN relaxed in our DFT code, in a cell that a learned potential had quenched. A defect's structure is a minimum from a search about one site. It needn't be the lowest there, nor its charge the stable one. The cell has one defect for about 100 O, and a uniform background cancels any charge. Its O are matched to the perfect film's by the least movement, which also names any vacant site, and a distance from the defect is from the nearest of that site and its H. r²SCAN and LAK are meta-GGAs, and HSE06 is a screened hybrid. A shift is a core electron's binding energy, as XPS sees it, less its element's mean in the perfect cell. An initial-state shift has no hole, and is that of the depth of r²SCAN's 1s level, for the metals too. A shift with the hole comes from the cost in total energy of taking an electron from one atom's O 1s, In 3d, Ga 2p or Zn 2p shell and out of the cell, while the valence electrons relax, without spin, and the atoms and the other core electrons are held. That cost less the 1s level's depth is set against its mean over eight O, or two atoms of that metal, drawn at random from the perfect cell, and the difference is added to the initial-state shift. A defect's cell is aligned with the perfect one on the levels of the half of the atoms that lie furthest from the defect. The atoms described are any hydroxyl's O, the nearest metal to any H on metal and, where electrons are trapped, the nearby metal or pair of metals whose spheres gain most s electrons in r²SCAN. Beside an H, those must also match the metals that hold the electrons in our DFT code. If that leaves no O or no metal, the most changed one is added, which is that within 4 Å whose 1s level the defect moves most, up or down. In, Ga and Zn count as bonded to O within 2.65, 2.35 and 2.5 Å, and to H within 2.45, 2.2 and 2.25, and H to O within 1.3.", "film's_making": "The film is modelled by 7 cubic, periodic and stoichiometric cells of 161 atoms, with no surface and no hydrogen of their own. A learned potential cooled each from a melt, at 10 K/ps from 1,900 to 700 K, at no pressure. 1 more of this film's cells was dropped for beginning to crystallise. r²SCAN relaxed the cells to zero pressure, though a cube keeps a shear stress of about 1 GPa, and aged them: it put a vacancy (neutral, and +2) or a proton at each O, or a hydride beside each metal atom, relaxed, undid that and relaxed again, and kept any form that was over 0.04 eV lower with no O–O or metal–metal bond. A wider search can still find lower ones. A sputtered or ALD film isn't made so, and its structure may differ.", "known_errors": "An initial-state shift can have the wrong sign beside a defect: in our first 450 or so defects, r²SCAN's hole added 0.4 to 1.0 eV at a hydroxyl, and took 0.3 to 1.0 eV from a metal with trapped electrons, 0.2 ± 0.1 from a hydride's metal and 0.1 ± 0.2 from an O beside a vacancy. Beside a charged defect that was alone, with no free carriers, the shifts would be roughly 0.2 eV higher for each positive charge and lower for each negative one, which can be 100% of them, and that isn't added. The few drawn atoms leave the zero of the shifts with a hole unsure by about 0.04 eV, or 8% of a shift of 0.5 eV. In five defects' cells, a cutoff of 600 eV or four k-points moved r²SCAN's shifts by at most 0.01 eV, or 2% of their mean size. Between gases, such shifts were within about 5% of those of PySCF with all electrons, though each metal had only two or three gases. No larger cell was tried, and no second code has repeated a film.", "lab_check": "Against hydroxyls' measured O 1s shifts in eight crystalline hydroxides and oxyhydroxides, r²SCAN's were 14% (0.16 eV) off on average, mostly too small, which passes our bar of 25%. LAK's and HSE06's were 12% off. In amorphous InGaZnO₄, ZnGa₂O₄ and ZnAl₂O₄, seven separations of O 1s from a metal's line, less the same in that metal's own oxide, were 92% (0.23 eV) off in r²SCAN, which misses that bar, though the sources themselves scatter by 0.1 to 0.3 eV. The shifts of metal–metal bonds in GaSe and InSe had the right sign and were 33% too small, but are too few for a test. No shift at a vacancy or a hydride was checked.", "series": "XPS shifts: oxygen vacancies in amorphous In–Ga–Zn oxide (In:Ga:Zn = 2:1:2)", "cell": {"name": "cell 4, site 93", "atoms_with_no_defect": "In28 Ga14 Zn28 O91", "side_Å": 12.72, "film's_density_g/cm³": 6.03}, "charge": "0", "metals_about_the_vacant_site_in_the_perfect_film": "InZn3", "atoms_within_4_Å_of_the_defect_or_described_below,_by_their_numbers_in_this_cell,_xyz_in_Å": "the vacant site: 0.00 0.00 0.00; Zn 43: 1.14 -0.31 0.94; Zn 68: -0.83 1.13 0.69; In 19: -0.68 -1.88 -0.34; O 77: 2.73 0.48 -0.13; O 107: -2.01 -0.98 -1.66; O 146: 0.36 2.72 1.11; O 85: -2.50 1.69 0.05; Zn 63: 1.96 2.38 -0.04; O 114: 1.63 -2.01 1.69; O 81: -1.22 -2.40 1.66; O 140: 0.04 0.57 -3.17; O 99: 1.90 0.61 2.54; O 83: -2.06 0.72 2.54; O 75: 0.61 -3.33 -0.88; Ga 31: -1.67 -0.11 -3.21; Zn 42: -1.58 -1.06 3.08; O 70: 1.63 2.82 -1.77; Zn 45: -3.65 0.66 1.21", "about_this_form": ["The perfect film here is a lower form of the cell, to which the search for this defect led, though the drawn atoms are the first form's."], "atoms": [{"line": "O 1s of atom 85", "is": "the most changed O within 4 Å", "neighbours_(and_how_many_O_each_metal_has)": "Zn at 1.88 Å (3 O), Zn at 1.94 Å (4 O), In at 2.03 Å (6 O)", "from_the_defect_Å": 3.02, "in_the_perfect_film": "Zn at 1.89 Å (4 O), Zn at 2.00 Å (4 O), In at 2.06 Å (6 O), Zn at 2.22 Å (5 O)", "moved_from_there_Å": 0.46, "initial-state_shift_in_r²SCAN_eV": -0.51, "of_which_the_change_from_the_perfect_film_eV": -0.54, "shift_with_the_hole_eV": {"r²SCAN": -0.49, "LAK": -0.52, "HSE06": -0.53}}, {"line": "Zn 2p of atom 68", "is": "a metal with a share of the trapped electrons", "neighbours": "O at 1.88, 2.03 and 2.26 Å; nearest metal Zn at 2.45 Å", "from_the_defect_Å": 1.56, "in_the_perfect_film": "O at 1.89, 1.93, 1.96 and 2.06 Å; nearest metal Zn at 2.72 Å", "moved_from_there_Å": 0.38, "s_electrons_gained_in_r²SCAN": 0.05, "initial-state_shift_in_r²SCAN_eV": 0.71, "of_which_the_change_from_the_perfect_film_eV": 0.65, "shift_with_the_hole_eV": {"r²SCAN": 0.04, "LAK": -0.02, "HSE06": 0.02}}, {"line": "In 3d of atom 19", "is": "a metal with a share of the trapped electrons", "neighbours": "O at 2.02, 2.08, 2.13 and 2.44 Å; nearest metal Zn at 2.72 Å", "from_the_defect_Å": 2.02, "in_the_perfect_film": "O at 2.02, 2.06, 2.14, 2.20 and 2.30 Å; nearest metal Zn at 3.05 Å", "moved_from_there_Å": 0.26, "s_electrons_gained_in_r²SCAN": 0.05, "initial-state_shift_in_r²SCAN_eV": 0.25, "of_which_the_change_from_the_perfect_film_eV": 0.07, "shift_with_the_hole_eV": {"r²SCAN": -0.17, "LAK": -0.21, "HSE06": -0.23}}], "other_atoms_within_4_Å": {"columns": "the atom (and its neighbours), its distance from the defect in Å, its initial-state shift in r²SCAN, and the change in that from the perfect film, in eV", "rows": ["Zn 43 (3 O, was 4 O) 1.51 0.78 0.80", "O 77 (In2Zn2) 2.78 0.17 -0.02", "O 107 (In2Ga) 2.79 -0.05 -0.17", "O 146 (InGaZn2) 2.96 0.38 0.12", "Zn 63 (4 O) 3.08 0.04 0.07", "O 114 (In2Zn) 3.09 -0.38 -0.17", "O 81 (In2GaZn) 3.16 0.34 -0.08", "O 140 (In2Ga) 3.22 0.07 -0.04", "O 99 (In3Zn) 3.23 -0.12 0.02", "O 83 (GaZn3) 3.35 0.54 -0.30", "O 75 (In2Zn) 3.50 -0.89 -0.39", "Ga 31 (4 O) 3.62 -0.07 -0.07", "Zn 42 (4 O) 3.62 -0.14 -0.04", "O 70 (InZn2) 3.71 -1.06 -0.18", "Zn 45 (4 O) 3.91 0.22 -0.27"]}, "initial-state_shifts_in_r²SCAN_of_the_cell's_90_O": {"mean_change_from_the_perfect_film_of_the_11_within_4_Å_eV": -0.16, "greatest_eV": {"here": 0.89, "at_the_same_sites_in_the_perfect_film": 0.93}, "number_over_+0.8_eV": {"here": 2, "at_the_same_sites_in_the_perfect_film": 2}}, "mean_seconds_for_one_hole_on_16_vCPUs,_with_the_last_two_starting_from_r²SCAN's_orbitals": {"the start in PBEsol": 284, "r²SCAN": 446, "LAK": 507, "HSE06": 3008}, "run_times": ["r²SCAN ground state, with core levels and field gradients, in VASP, 2 runs (160 to 161 atoms): 649 to 654 s each on 16 vCPUs (Intel Xeon).", "single points with a core hole in r²SCAN, then LAK, then HSE06, in VASP, 3 runs (160 atoms): 3,008 to 4,945 s each on 16 vCPUs (AMD EPYC, Intel Xeon).", "LAK ground state, with core levels and field gradients, in VASP (160 atoms): 742 s on 16 vCPUs (Intel Xeon).", "HSE06 ground state, with core levels and field gradients, in VASP (160 atoms): 2,789 s on 16 vCPUs (AMD EPYC)."]}